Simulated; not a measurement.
{"formula": "Ag2BeSiSe4", "space_group": "I-4", "property": "point defect", "of": {"defect": "Si vacancy"}, "method": {"name": "HSE06 supercell at one k-point, with the atoms held where r²SCAN left them after a search in PBEsol, and corrected for its size", "program": "VASP 6.6.1, with our DFT code for the band gap and the permittivities, and pydefect 0.10.1 for the correction", "known_error": "This sort of defect wasn't checked systematically, but donors' levels deeper than 0.1 eV were 0.3 eV from measured ones on average, and anion vacancies' 0.5 eV; it binds localised holes less deeply than our study in r²SCAN, by up to 2 eV in the widest gaps."}, "notes": ["Charges from +2 to −4 were calculated, in a supercell of 48 atoms whose images lie 10.7 Å apart. There, at one mean-value k-point, away from Γ, VASP relaxed 43 defect structures with PBEsol, and then, with r²SCAN, the best at each charge that the defect held. A relaxation stops, often at its first step in the second functional, once it is predicted to gain under 4 meV more in the first or 8 meV in the second, and that gain is counted. One that runs out of steps may have up to 50 meV left. The size correction (after Kumagai and Oba) uses a static permittivity of 8.9 to 9.6 by axis.", "The remaining notes are on the crystal's structure and ground state.", "r²SCAN puts Cu's and Ag's filled d levels too high, so such a compound's gap is typically 0.6 to 1.1 eV too narrow, and can close."], "caution": "Some of these results are doubtful; see the notes after them.", "structure": {"cell": {"a": 5.907, "c": 10.243}, "sites": [["Ag", "2a", 0, 0, 0], ["Ag", "2c", 0, 0.5, 0.25], ["Be", "2b", 0, 0, 0.5], ["Si", "2d", 0, 0.5, 0.75], ["Se", "8g", 0.1946, 0.2484, 0.6219]], "relaxed_in": "r²SCAN", "starting_structure": "a calculated one from the Alexandria database"}, "values": {"host_band_gap_eV": 2.44, "stable_charges": null, "transition_levels": [{"charges": "+2/+1", "above_valence_band_eV": 0.69, "below_conduction_band_eV": 1.75}, {"charges": "+1/0", "above_valence_band_eV": 0.7, "below_conduction_band_eV": 1.74}, {"charges": "0/-3", "above_valence_band_eV": null, "below_conduction_band_eV": null}, {"charges": "-3/-4", "above_valence_band_eV": null, "below_conduction_band_eV": null}]}, "ground_state": {"method": "r²SCAN", "program": "our DFT code", "energy_above_hull_meV_per_atom": 17, "magnetic_order": "none"}, "notes_on_the_results": {"notes": ["VASP then ran HSE06 on eight of the defect's structures and on the perfect cell, with the atoms held. Those are the states that were stable in r²SCAN or might become so, and the hybrid hasn't tested any other charge. The valence-band top is the perfect cell's highest level, moved by r²SCAN's step from its k-point to the true top, and the gap of 2.4 eV is HSE06's by our DFT code.", "The study in r²SCAN has these doubts. The closed shell at a charge of −2 came out unstable beside a stable open one, from whose structure it wasn't started. So a lower form or spin of it may have been missed, and its energy and levels aren't settled. That charge may be the lowest in mid-gap, so the energy there isn't settled. With the Fermi level at the conduction-band bottom, Be on Si's site and a distant vacancy of Be together cost 2.6 eV less, so there this vacancy may turn into such a pair. The hybrid ran only on its structures, so a level beside a charge of −2 isn't settled here either.", "A hybrid can put a charge's structures and spins in another order than r²SCAN does, and tends to favour bonds between anions. So any other one that r²SCAN had relaxed was to be repeated too, if by r²SCAN's differences of energy it would come within 0.2 eV of being stable in HSE06, or within 0.8 eV where it has more such bonds than r²SCAN's choice. That added two runs, at a charge of +1 and 0, but none of them changes the stable states.", "As the Fermi level rises through the gap, the defect's charge seems to go from +2 to +1, then 0, then −3, then −4. (+2/+1) lies 0.69 eV above the valence-band top and 1.75 eV below the conduction-band bottom. (+1/0) lies 0.70 eV above the valence-band top and 1.74 eV below the conduction-band bottom. (0/−3) isn't settled, and came out 1.32 eV above the valence-band top and 1.12 eV below the conduction-band bottom. It takes more than one electron at once, but a charge between may be stable, so a negative U isn't shown.", "At a charge of −4, one Ag atom nearby moves 3.8 Å, into the empty site, and then has 4 Se at 2.56 to 2.67 Å. At a charge of −3, with one unpaired electron and 67% of the atoms' spin on two Se and one Ag, one Ag atom nearby moves 3.7 Å, into the empty site, and then has 4 Se at 2.53 to 2.60 Å. At a charge of 0, one Se atom nearby moves 1.7 Å towards the site, and then has 2 Se at 2.42 Å and 1 Ag at 2.63 Å. At a charge of +1, with one unpaired electron and 54% of the atoms' spin on one Se, one Se atom nearby moves 1.8 Å towards the site, and then has 2 Se at 2.42 Å and 1 Ag at 2.73 Å. At a charge of +2, one Se atom nearby moves 2.2 Å, into the empty site, and then has 3 Se at 2.40 to 2.45 Å.", "At a charge of −2 at least one starting structure didn't settle, or rearranged the whole cell, and is left out. At a charge of −2 or above, the vacancy's holes can bond the anions around it in many ways. So further starting structures brought those anions together, or moved one towards the empty site. The most promising new structures, if any, were also relaxed in r²SCAN, and count where it finds them clearly lower. A still lower one isn't ruled out. That near the conduction-band bottom, and at so high a charge, (−3/−4) may not lie in the gap at all, given the error of the correction for the cell's size.", "At a charge of −4 and −3 it has in effect become Ag on Si's site beside a vacancy of Ag. At a charge of +2 it has in effect become Se on Si's site beside a vacancy of Se. No barrier to that change was calculated, so a plain vacancy may persist, with other levels. Only the nearest neighbours are listed, so longer bonds may be left out.", "The charge +1 is stable by only 0.01 eV, which is within this method's error, so it may not be stable at all. HSE06 often makes so wide a gap too narrow, by a few tenths of an eV or, in the widest, by over 2 eV, so levels may lie further from one edge or both than is given, and one just inside the true gap may be missed.", "Separate calculations, on this crystal or similar ones, suggest that, at a charge of −2, −3 or −4, the vacancy may have a lower structure than this search found. So the values that this is estimated to change most aren't given, and others may be off by some tenths of an eV. The other values and notes are for the structures that were found, which may persist behind a barrier that wasn't calculated."]}, "run_times": {"this_property": ["Our DFT code, r²SCAN single point (8 atoms, 4×4×4 k-mesh): 11 s on 4 vCPUs (AMD EPYC).", "Our DFT code, HSE06 single point with band energies (8 atoms, 4×4×4 k-mesh, bands at 2 k-points): 35 s on 16 vCPUs (AMD EPYC).", "Our DFT code, r²SCAN single point with band energies (8 atoms, 5×5×5 k-mesh, bands at 4 k-points): 9 s on 4 vCPUs (AMD EPYC).", "Our DFT code, r²SCAN DFPT Γ-point phonons, permittivity and Born charges with their ground state (8 atoms, 5×5×5 k-mesh, further k-points of its own for the field's response): 58 s on 16 vCPUs (AMD EPYC).", "pydefect, finite-size charge corrections, 56 runs: 1 to 3 s each on 4 vCPUs, summing to 2.0 min.", "Its runs, timed or not, include those on the perfect crystal, and the semilocal search for the defect's structures."]}}